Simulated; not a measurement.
{"formula": "Y2RuRh3Si4", "space_group": "P-4m2", "property": "optical response and colour of a metal", "method": {"name": "r²SCAN", "program": "dft", "known_error": "In our tests on 21 metals, its reflectance near 633 nm missed the measured one by 4 percentage points in the median, but by 19 to 28 in copper, TiN and AuAl₂, and in an earlier test by 38 in VN."}, "notes": ["The spectrum is that of independent particles, without local fields or spin–orbit coupling. The free electrons' damping isn't calculated, but taken as 0.1 eV. The transitions between bands are smeared by 0.1 eV, and their lifetimes, which would smooth peaks and dips, are left out.", "A reflectance is a flat surface's at normal incidence, and the colour is that of its mirror reflection in daylight. They and ε are means over polarisations. The film is free-standing and has that mean ε, and the sunlight is AM1.5G. The sphere is far smaller than the wavelength, and a value for a range is a mean over photon energy.", "The lowest plasmon is taken as the first energy at which ε₁ rises through zero with an ε₂ under 2, or under 5 if that zero is sharp. The strongest peak of energy loss can lie far higher. Over 8 eV ε₁ often grazes zero, so the plasmon can be many eV wide, and another zero could have counted. Its energy hasn't been tested against measurement."], "values": {"unscreened_plasma_energy_of_free_electrons_eV": 4.1, "least_unscreened_plasma_energy_over_polarisations_eV": 3.79, "polarisation_of_plasmon_and_onset": "along c", "lowest_plasmon_eV": 17.25, "interband_onset_eV": null, "reflectance_percent": {"450 nm": 42, "550 nm": 51, "633 nm": 53, "650 nm": 53}, "permittivity_at_633_nm": {"ε1": 0.63, "ε2": 17}, "interband_ε2": {"0.5 eV": 36, "0.75 eV": 33, "1 eV": 31, "1.25 eV": 20, "1.5 eV": 17, "2 eV": 17, "3 eV": 9.7, "5 eV": 7.5}, "colour_CIELAB": {"L*": 77, "a*": -1, "b*": 9, "C*": 9}, "sunlight_absorbed_by_an_opaque_piece_percent": 44, "daylight_through_a_10_nm_film_percent": 30, "width_of_hyperbolic_range_eV": 0.0, "absorption_of_a_small_sphere_in_water_um2_per_um3": {"400 to 700 nm": 21, "700 to 1350 nm": 5.7}, "mean_interband_ε2_from_800_to_2500_nm": 27}, "structure": {"cell": {"a": 4.074, "c": 9.846}, "sites": [["Y", "2g", 0, 0.5, 0.2462], ["Ru", "1a", 0, 0, 0], ["Rh", "1b", 0.5, 0.5, 0], ["Rh", "1c", 0.5, 0.5, 0.5], ["Rh", "1d", 0, 0, 0.5], ["Si", "2g", 0, 0.5, 0.6268], ["Si", "2g", 0, 0.5, 0.878]], "relaxed_in": "r²SCAN", "starting_structure": "a guess, made by putting other elements into another crystal's structure, and relaxing or resizing it with learned potentials"}, "ground_state": {"method": "r²SCAN", "program": "dft", "energy_above_hull_meV_per_atom": 2, "magnetic_order": "none"}, "notes_on_the_results": {"notes": ["The free electrons' plasma energy is 4.10 eV (3.8 across c and 4.7 along c). The plasmon is given for light polarised along c, where the crystal conducts best. That polarisation's ε₁ first rises through zero at 2.71 eV, but with an ε₂ of 6.0 that is too damped to count as a plasmon. The lowest zero that is sharp, or has little loss, is the plasmon at 17.25 eV.", "Up to 8 eV, the mean ε₂ of the transitions between bands has local peaks of 9.6 at 4.3 eV and 8.2 at 7.1 eV. For light polarised along c, the ε₂ of the transitions between bands is already over 1 at 0.3 eV, the lowest energy that is looked at, so no onset is given. A clear window, in which it stays under 1 just above the plasmon, is looked for only where the plasmon lies under 5 eV.", "At 633 nm, by axis, ε is 3.4 + 21i across c and −4.9 + 9.6i along c. Depending on the polarisation, it reflects 52% across c and 55% along c, a contrast of 3 points.", "The absorption of a small sphere of it in water has no strong, clear peak between 0.5 and 5 eV, but rises to 49 μm² per μm³ by 5 eV. The sphere's plasmon needs ε₁ near −3.5 and a small ε₂.", "From 0.76 eV to 2.45 eV, ε₁ is negative for one polarisation and positive for another, and that is the widest of several such stretches. But to count as hyperbolic it has to be larger in size than ε₂ in both, and no such range is 0.05 eV wide. Within that stretch it comes nearest at 1.55 eV, where ε is 5.2 + 21i across c and −14 + 8.9i along c."]}, "run_times": {"this_property": ["r²SCAN single point with independent-particle optics (10 atoms, 384 k-points, 80 empty bands): 49 min on 4 vCPUs (AMD EPYC)."]}}